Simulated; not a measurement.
{"property": "capture of carriers at a defect's level", "host": "zinc-blende BAs", "formula": "BAs", "space_group": "F-43m", "defect": "As on a site of B", "symbol": "As_B", "level": "(+1/0)", "series": ["Capture at the levels of As_B in zinc-blende BAs", "Capture at the (+1/0) level of As_B in zinc-blende BAs, alone and with a neighbouring defect", "Capture at the (+1/0) level of defects on a site of B in zinc-blende BAs", "Capture at the (+1/0) level of As on a cation's site, in several hosts"], "method": "Every value is calculated by DFT, and not measured, in our plane-wave PAW DFT code. Each is under its method's name: the screened hybrid HSE06; DD-r²SCAN, which is r²SCAN with a share of 1/ε∞ = 0.107 of unscreened exact exchange; the middle-range hybrid HISS; or plain r²SCAN, whose gap is too narrow. The cell has 216 sites, on r²SCAN's lattice, with a shifted 2×2×2 k-mesh and smooth cutoffs centred on 300 eV (HSE06 and HISS) and 360 eV (DD-r²SCAN and r²SCAN). The defect's runs and the band edges take large frozen cores for As. Each charge's start came from a search of many sites, shapes and spins in r²SCAN and HSE06, on an earlier build. HSE06 relaxed those starts. To find two states that a downhill path joins, one charge's structure is then given the other charge and relaxed. Each method relaxed both states at those spins, and followed each along the line through the minima, with closed shells kept unpolarised. Lower electronic states were searched for at both minima's structures, and not at the other points. The points take a looser SCF tolerance than the default, which moved a test's energy by under 0.2 meV. Where the carrier leaves its orbital on the defect, the difference of the two curves is extended as a straight line. Levels have Kumagai and Oba's correction (Phys. Rev. B 89, 195205), and count from that method's own band edges. The ions beyond the cell are added, as a second vibration that a point charge displaces, to the relaxation energies, Huang–Rhys factors, light, barriers and cross-sections. Cross-sections follow Alkauskas, Yan and Van de Walle (Phys. Rev. B 90, 075202), on each method's anharmonic curves. All take HSE06's electron–phonon coupling with the bands within 26 meV of the edge, uncorrected for the cell's charge, and a point charge's Sommerfeld factor at HSE06's harmonic mean mass. That analysis is by our own code. There is no spin–orbit coupling, dispersion term, vibrational entropy or narrowing of the gap by vibrations.", "lab_check": {"result": "This kind missed most of the marks that were set before it was compared with measurements. Only its levels passed. The figures are HSE06's, mostly for Si, Ge and GaN, and no gate oxide or silicon nitride was checked.", "levels": "Passed in HSE06 and DD-r²SCAN, and missed in the other two. 55 of 57 were found, and missed by 0.13 eV on average (10% of the gap), and by up to 0.67. DD-r²SCAN's missed by 0.13, HISS's by 0.18 and r²SCAN's by 0.28. Differences within a host missed by 0.14 eV, which is 90% of their mean size, though those over 0.2 eV had the right sign in 93% of pairs. The only three in oxides (Ga₂O₃ and ZnO) were all about 0.4 eV too shallow (34 to 71% of their depth). HSE06's gaps of GaN and AlN are 8% too narrow, and the other hybrids' 5 to 16% too wide. Oxides' gaps may be further off.", "relaxation_energies": "Missed. 20 were too large by 0.17 eV on average (53% of the measured mean), as an offset and not a factor, and the other hybrids' were larger still. In GaN about 0.07 eV of that comes from how the measured ones are defined. Changes within a host were good to 28%, and those over 0.1 eV had the right sign in 96% of pairs. Ten phonon energies were 37% too low, largely as they leave out the ions beyond the cell.", "light": "Missed. All 16 energies were too low, by 0.45 eV on average (17%; DD-r²SCAN's missed by 12% and HISS's by 11%) and by up to 1.3 in ZnO, though changes over 0.2 eV within a host all had the right sign. Ten widths in GaN were within 11% on average, but their order was unreliable.", "cross_sections": "Missed badly. 30 of 44 got a value. The 16 that release under three times their relaxation energy were off by a median factor of 10, and by up to 10⁵. The other 14 were off by a median factor of about 6,000, and by up to 10¹⁰ or more, nearly all too low, as were all 7 at attractive centres.", "barriers": "Missed. The cross-sections' own had a value for only 11, which missed by 0.02 eV on average, or as much as their size. Of the 16 classical barriers on the curves, 8 were under 0.1 eV, and the rest were 0.12 to 2.3 eV. So a high barrier or a small cross-section here doesn't show that the real capture is slow."}, "known_error": "A random sample, of 69 levels of 25 defects, was repeated in HSE06 in a cell about twice as large, at one k-point. In gaps over 2 eV the levels moved by 0.3% of the gap on average, the relaxation energies by 1.5% of their mean and the barriers by 5% of theirs. In narrower gaps those were 1.3%, 7% and 27%, the last mostly in a few cases. Cross-sections typically moved under twofold, but at worst by over 10⁵ (in Ge). By the later, fuller set of those repeats, about one in nine distances between the minima, and one in seven Huang–Rhys factors, moved by 10% or more. Searching 26 crossings in all coordinates changed their barriers by about 20% of their mean, and lowered 5 by over 0.1 eV. In a small cell, VASP's HSE06 repeated 172 sums of the two relaxation energies to 0.3% of their mean in the wider gaps, and to 0.5% in the narrower. In one more it ended in another electronic state, and was 55% higher. A barrier that rests on an extended curve is rough. Searching 61 defects again, with three times the random moves, found a lower state at 7 of their 183 stable charges (4%).", "definitions": "Q is the mass-weighted distance along the straight line from the higher charge's minimum (x = 0) to the lower's (x = 1). A charge's relaxation energy is its energy at the other's structure above its own minimum. Its phonon energy is from the cell's curvature along Q about that minimum, and its Huang–Rhys factor counts the phonons in its relaxation. A barrier on the curves is the least classical energy at which the two states meet, with the carrier at its band's edge. Tunnelling or a crossing off the line can make a real activation energy far lower, and a repulsive centre's field adds to it. Marcus's is (released − λ)²/4λ, for the mean relaxation energy λ, where the two are within twofold. A capture is inverted if it releases more than the final charge's relaxation energy. Light's energies are vertical ones, between the level and that band's edge. They're given where they lie in the gap and both charges keep the carrier on the defect, and don't show that it glows. A width is at half height, for a Gaussian. It takes one vibration along the line for all those in the cell, and so is narrower than they would give wherever soft and stiff ones both take part. A cross-section is for direct capture by many phonons alone, into one final structure, and is the coefficient over √(3kT/m), with the density-of-states mass. It leaves out capture through excited or hydrogen-like states, other vibrations, Auger capture and light, so a real one can be far larger. The carrier is taken to be in its band, though many oxides trap holes by themselves. A host's atom between the sites, with an empty site beside it, has sometimes just swung aside by about 1 Å, with its bonds whole. A small v is a vacancy.", "band_gap_eV": {"HSE06": 1.83, "DD-r²SCAN": 1.88, "HISS": 2.15, "r²SCAN": 1.38}, "level_above_valence_band_eV": {"HSE06": 1.29, "DD-r²SCAN": 1.28, "HISS": 1.61, "r²SCAN": 0.93}, "distance_between_the_minima_u½Å": {"HSE06": 0.68, "DD-r²SCAN": 0.68, "HISS": 0.7, "r²SCAN": 0.64}, "longest_move_of_an_atom_Å": {"HSE06": 0.04, "DD-r²SCAN": 0.04, "HISS": 0.04, "r²SCAN": 0.03}, "states": [{"charge": 1, "net_spin_μB": 1, "structure_in_HSE06": "One As lies on a 4-fold site of B, with 4 As at 2.39 Å.", "relaxation_energy_eV": {"HSE06": 0.06, "DD-r²SCAN": 0.06, "HISS": 0.06, "r²SCAN": 0.05}, "phonon_energy_meV": {"HSE06": 32, "DD-r²SCAN": 32, "HISS": 33, "r²SCAN": 32}, "Huang_Rhys_factor": {"HSE06": 1.8, "DD-r²SCAN": 1.8, "HISS": 1.9, "r²SCAN": 1.6}}, {"charge": 0, "net_spin_μB": 0, "structure_in_HSE06": "One As lies on a 4-fold site of B, with 4 As at 2.43 Å.", "relaxation_energy_eV": {"HSE06": 0.06, "DD-r²SCAN": 0.06, "HISS": 0.06, "r²SCAN": 0.05}, "phonon_energy_meV": {"HSE06": 31, "DD-r²SCAN": 31, "HISS": 32, "r²SCAN": 31}, "Huang_Rhys_factor": {"HSE06": 1.8, "DD-r²SCAN": 1.8, "HISS": 1.9, "r²SCAN": 1.5}}], "electron_capture": {"reaction": "As_B(+1) + e⁻ → As_B(0)", "centre": "attractive", "energy_released_eV": {"HSE06": 0.53, "DD-r²SCAN": 0.6, "HISS": 0.54, "r²SCAN": 0.45}, "barrier_rests_on_an_extended_curve_in": "HSE06, HISS and r²SCAN", "barrier_on_the_curves_eV": {"HSE06": 1.91, "DD-r²SCAN": "not found, as too few points count", "HISS": 1.56, "r²SCAN": 1.36}, "Marcus's_barrier_eV": {"HSE06": 1.0, "DD-r²SCAN": 1.26, "HISS": 0.93, "r²SCAN": 0.8}, "emitted_light_eV": {"HSE06": 0.48, "DD-r²SCAN": 0.54, "HISS": 0.48, "r²SCAN": 0.4}, "its_width_at_0_K_eV": {"HSE06": 0.1, "DD-r²SCAN": 0.1, "HISS": 0.1, "r²SCAN": 0.09}, "absorbed_light_that_frees_the_carrier_eV": {"HSE06": 0.59, "DD-r²SCAN": 0.65, "HISS": 0.6, "r²SCAN": 0.5}, "doubts_on_the_cross_section": "In HSE06 the capture releases over three times its relaxation energy, where one vibration gives far too little, and other routes usually take over. An attractive centre often captures much faster through its hydrogen-like states.", "direct_multiphonon_cross_section_at_300_K_cm²": {"HSE06": 2.2e-22, "HISS": 5.2e-22, "r²SCAN": 7.7e-21}, "its_range_among_the_hybrids_in_decades": 0.4, "in_HSE06": {"coupling_eV_per_u½Å": 0.019, "coupling_taken_at": "As_B(0)", "Sommerfeld_factor_at_300_K": 9.2, "coefficient_at_300_K_cm³_per_s": 4.3e-15, "cross_section_cm²": {"150 K": 2.4e-23, "450 K": 1.7e-21}, "its_activation_energy_near_300_K_eV": 0.12}}, "hole_capture": {"reaction": "As_B(0) + h⁺ → As_B(+1)", "centre": "neutral", "energy_released_eV": {"HSE06": 1.29, "DD-r²SCAN": 1.28, "HISS": 1.61, "r²SCAN": 0.93}, "barrier_on_the_curves_eV": {"HSE06": "over 2.5", "DD-r²SCAN": "over 2.5", "HISS": "over 2.5", "r²SCAN": "over 2.5"}, "Marcus's_barrier_eV": {"HSE06": "over 2.5", "DD-r²SCAN": "over 2.5", "HISS": "over 2.5", "r²SCAN": "over 2.5"}, "emitted_light_eV": {"HSE06": 1.23, "DD-r²SCAN": 1.23, "HISS": 1.55, "r²SCAN": 0.88}, "its_width_at_0_K_eV": {"HSE06": 0.1, "DD-r²SCAN": 0.1, "HISS": 0.11, "r²SCAN": 0.1}, "absorbed_light_that_frees_the_carrier_eV": {"HSE06": 1.35, "DD-r²SCAN": 1.34, "HISS": 1.67, "r²SCAN": 0.98}, "doubts_on_the_cross_section": "In HSE06 the capture releases over three times its relaxation energy, where one vibration gives far too little, and other routes usually take over. The coupling along the line is very weak, as it is where symmetry forbids it, so other vibrations, or a band just past the edge, may carry the capture.", "direct_multiphonon_cross_section_at_300_K_cm²": {"HSE06": "under 1e-24", "DD-r²SCAN": "under 1e-24", "HISS": "under 1e-24", "r²SCAN": "under 1e-24"}, "in_HSE06": {"coupling_eV_per_u½Å": 0.0001, "coupling_taken_at": "As_B(+1)", "Sommerfeld_factor_at_300_K": 1.0}}, "agreement_between_methods": {"the_level_lies": {"in the gap's upper half": "HSE06, DD-r²SCAN, HISS and r²SCAN"}, "the_lower_barrier_on_the_curves_is": {"the electron's": "HSE06, HISS and r²SCAN"}, "the_electron's_capture_is": {"inverted": "HSE06, DD-r²SCAN, HISS and r²SCAN"}, "the_hole's_capture_is": {"inverted": "HSE06, DD-r²SCAN, HISS and r²SCAN"}, "range_of_λ_among_the_hybrids_as_percent_of_its_mean": 8}, "atoms_in_HSE06": {"orbital_that_takes_the_carrier": "By Löwdin's projections at x = 0.5 and one k-point, which can make like atoms differ, it has 14% on As1 (mostly s), 11% on As5 (mostly p), 11% on As4 (mostly p), 11% on As3 (mostly p) and 9% on As2 (mostly p), and 8% on the half of the atoms that is furthest from the defect.", "bonds_and_near_distances_that_change_most_Å_from_+1_to_0": ["As5–As1 2.394 → 2.431", "As4–As1 2.394 → 2.430", "As3–As1 2.393 → 2.429", "As2–As1 2.393 → 2.428", "B1–As5 2.043 → 2.033", "B2–As4 2.043 → 2.033"], "columns": "atom | place at x = 0, in Å from the defect's middle | move to x = 1, in Å | moments at x = 0 and 1, in μB | Bader charges likewise", "nearest_atoms": ["As1 | 0.00 0.00 0.00 | 0.00 0.00 0.00 | 0.08 0.00 | -0.03 0.03", "As2 | 1.38 -1.38 -1.38 | 0.02 -0.02 -0.02 | 0.10 0.00 | -0.24 -0.29", "As3 | -1.38 -1.38 1.38 | -0.02 -0.02 0.02 | 0.10 0.00 | -0.24 -0.29", "As4 | 1.38 1.38 1.38 | 0.02 0.02 0.02 | 0.11 0.00 | -0.24 -0.29", "As5 | -1.38 1.38 -1.38 | -0.02 0.02 -0.02 | 0.11 0.00 | -0.24 -0.29", "B1 | -2.44 -0.01 -2.44 | 0.00 0.01 0.00 | 0.01 0.00 | 0.22 0.23", "B2 | 2.44 -0.01 2.44 | 0.00 0.01 0.00 | 0.01 0.00 | 0.22 0.23"]}, "curves_in_HSE06": {"columns": "x | Q in u½Å | the cell's energy in eV above its own minimum, of As_B(+1) | of As_B(0). Brackets mark a point that the curve leaves out, as one charge's electrons are changing their state there or before it, and a dash one that wasn't obtained.", "points": ["-6.37 | -4.35 | 2.612 | (3.167)", "-4.74 | -3.24 | 1.410 | 1.888", "-3.16 | -2.16 | 0.610 | 0.976", "-1.56 | -1.07 | 0.145 | 0.363", "0.00 | 0.00 | 0.000 | 0.054", "0.25 | 0.17 | 0.004 | 0.031", "0.50 | 0.34 | 0.014 | 0.014", "0.75 | 0.51 | 0.032 | 0.003", "1.00 | 0.68 | 0.057 | 0.000", "2.61 | 1.78 | 0.376 | 0.136", "4.39 | 3.00 | 1.030 | 0.589", "6.28 | 4.29 | 2.034 | 1.387", "8.33 | 5.69 | 3.444 | 2.583"]}, "host_crystal": {"primitive_cell_Å": ["2.3922 -2.3922 0.0000", "-2.3922 0.0000 -2.3922", "2.3922 2.3922 0.0000"], "supercell_matrix": [[-3, 0, 3], [-3, 0, -3], [-3, -6, -3]], "nearest_image_Å": 14.4, "means_over_directions_in_r²SCAN": {"optical_permittivity": 9.33, "static_permittivity": 9.39, "mean_longitudinal_optical_phonon_meV": 87}, "masses_of_one_band_and_valley_in_HSE06": {"electron": {"density_of_states": 0.35, "harmonic_mean": 0.28}, "hole": {"density_of_states": 0.47, "harmonic_mean": 0.22}}}, "run_times": ["HSE06 relaxation and search for lower electronic states in our DFT code, 3 runs (216 atoms): 28 to 30 s each on one H100.", "HSE06 in our DFT code: both charges' relaxations, the points of both curves, and the searches for lower electronic states (216 atoms): 243 s on one H100.", "HSE06 relaxation of the perfect supercell, and band edges in the primitive cell, in our DFT code (216 atoms): 12 s on one H200.", "HSE06 electron–phonon couplings with the band edges in our DFT code (216 atoms): 150 s on one H100.", "DD-r²SCAN in our DFT code: both charges' relaxations, the points of both curves, and the searches for lower electronic states (216 atoms): 333 s on one H100.", "DD-r²SCAN relaxation of the perfect supercell, and band edges in the primitive cell, in our DFT code (216 atoms): 22 s on one H200.", "HISS in our DFT code: both charges' relaxations, the points of both curves, and the searches for lower electronic states (216 atoms): 266 s on one H100.", "HISS relaxation of the perfect supercell, and band edges in the primitive cell, in our DFT code (216 atoms): 29 s on one H200.", "r²SCAN in our DFT code: both charges' relaxations, the points of both curves, and the searches for lower electronic states (216 atoms): 1,575 s on 32 vCPUs (AMD EPYC 9755).", "r²SCAN relaxation of the perfect supercell, and band edges in the primitive cell, in our DFT code (216 atoms): 34 s on 32 vCPUs (AMD EPYC)."]}